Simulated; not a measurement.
{"film": "amorphous Ga–Zn oxide (Ga:Zn = 1:2)", "defect": "one N in place of an O", "series": "N atoms in place of O in amorphous Ga–Zn oxide (Ga:Zn = 1:2), from site to site", "method": "Plane-wave PAW DFT in our DFT code, at the one k-point (¼, ¼, ¼) and at the film's own fixed lattice. r²SCAN found the structures, with the middle of a smooth cutoff at 330 eV in the searches and then at 540 eV. HSE06, DD-PBE0 and HISS are single points at those structures, at 510 eV. DD-PBE0 has 1/ε∞ = 0.302 of exact exchange, by the film's calculated ε∞, and HISS is a double range-separated hybrid. An even number of electrons was relaxed without spin, and then tested for a lower magnetic state in r²SCAN, but not in the hybrids. \"HSE06, relaxed\" is no single point, but has each structure converged again in HSE06. At each charge DFT relaxed starting structures about the site. Where a first round of those gave a form of the wanted sort, with an even number of electrons, a learned potential proposed more. The lowest form of that sort was taken, which needn't be the lowest in the cell. Where hops were searched, it then settled, step by step, into any lower minimum that it reaches with its charge kept, either over less than 0.2 eV or, if that minimum is no hop away, by a way no higher than its lowest hop. The film wasn't annealed about it. At −1 it's the ion N³⁻ at the chosen O's site, or within 2.5 Å of it. At 0 that N has one hole, and at +1 it's bonded to a neighbouring O, wherever the two then lie. A lone N with two holes, or one that is bonded to several O, wasn't searched. A single hole counts as trapped if two atoms have at least 0.45 of its spin in r²SCAN, by Hirshfeld's moments. r²SCAN tends to spread a hole, and to distort the film too little about it. It may find none where a hybrid would, and the hybrids' single points may bind one too weakly. That, or a missed form, would make the correlation energy U too low. A formation energy has the Fermi level at the same method's conduction edge, counts N from ½N₂ and O from ½O₂ at rest, and has Kumagai and Oba's correction for a charge's images. A level (q/q′) is the Fermi level at which those charges' lowest forms tie. Unless they say otherwise, levels are counted from the same method's conduction edge in the perfect cell, with its atoms at rest, so a positive one is in the band. The valence edge is that cell's highest filled level, and a level under it means that the holes would rather be in the band. Two charges' forms may lie at different places, and what is calculated from both then includes the energy of that move. The edges are from a 2×2×2 mesh through Γ. Electrons that spread over more than a quarter of the atoms are the band's, and give no value. Atoms' charges and spins, lengths and harmonic wavenumbers are r²SCAN's, the last with all but the defect's own atoms held. A free energy adds the ideal gases, those atoms' modes and an O₂'s spin states, less the chosen O's three modes for each O of the film that those atoms include or replace, and no other change in the film's vibrations or edges. To see whether the glass itself had relaxed, each of r²SCAN's forms was undone and relaxed, which can miss a gain. A form one hop away wasn't, and may include one. It's the end of a hop that was recorded, and others may end lower. In, Ga and Zn count as bonded to O, F or N within 2.65, 2.35 and 2.5 Å, and to Cl within 0.35 more. Two anions are bonded within 2.1 Å, or 2.3 with Cl. A metal's count of O leaves out an added O₂. Its bond to O is broken or made if it passes that length by 0.15 Å on both sides. Coordinates are in Å from the middle of the defect's anions, or from the O that has most of a lone hole, as are a form's distances to the chosen site and to other forms. The film's change leaves out any atom that is added or taken out, with its bonds.", "film's_making": "The film is modelled by 7 cubic, periodic and stoichiometric cells of 156 atoms, with no surface and no hydrogen of their own. A learned potential cooled each from a melt, at 30 K/ps from 1,900 to 700 K, at no pressure. Most compositions were cooled more slowly, but those like this one then tend to crystallise. 1 more of this film's cells was dropped for beginning to crystallise. r²SCAN relaxed the cells to zero pressure, though a cube keeps a shear stress of about 1 GPa, and aged them: it put a vacancy (neutral, and +2) or a proton at each O, or a hydride beside each metal atom, relaxed, undid that and relaxed again, and kept any form that was over 0.04 eV lower with no O–O or metal–metal bond. A wider search can still find lower ones. A sputtered or ALD film isn't made so, and its structure may differ.", "known_errors": "At 30 sites of ten such defects in three compositions, r²SCAN's search was repeated with up to twice the starts and other random shakes. Of their 55 forms, 51 kept their energy within 0.05 eV. The other four differed by 0.3 to 0.5 eV (20 to 35% of r²SCAN's mean gap), two each way, so a search can miss a lower form. In cells four times as large, relaxed again in r²SCAN at the lower cutoff and with no new search, 55 formation energies moved by 0.13 eV, and 39 levels by 0.12 (root mean squares; both about 9% of that gap). Those of charged added O, of two holes and of two trapped electrons moved by up to 0.5. At the same structures, 16 r²SCAN levels differed in VASP by 0.04 eV, and 47 formation energies by 0.08 (root mean squares; 3 and 6% of that gap). From each method's conduction edge, 27 two-electron levels of added O, and of N, F or Cl in an O's place, lay on average 0.60 eV higher in r²SCAN than in the RPA with G₀W₀'s edge, and 0.42 higher in HSE06 (20 and 14% of G₀W₀'s gap). DD-PBE0's and HISS's differed from the RPA's by 2 and 4% of it (root mean squares).", "lab_check": "No energy or level of this defect in an amorphous film was compared with a measurement, so those and their trends with composition are unchecked. In crystals, the enthalpies of making Zn₃N₂, GaN and InN from their metals' oxides and N₂, with O₂ given off, were compared with measured ones, at 298 K and with r²SCAN's harmonic modes. HSE06's were 8% too low (0.39 eV for each N; a root mean square), which misses our bar of 0.2 eV, DD-PBE0's 8%, r²SCAN's 6% and HISS's 3%. HSE06's changes between metals were off by 22% of the measured changes, within our bar of 50%. In crystalline ZnO, the (0/−1) level's depth under the conduction edge was compared with a measured optical threshold. HSE06's was 45% too shallow (0.95 eV), which misses our bar of 0.3 eV, r²SCAN's 72%, DD-PBE0's 30% and HISS's 27%, though a threshold can overstate a level's depth. There HSE06 puts most of the neutral form's hole on N, as is observed. The level's change between oxides is unchecked. HSE06's gap of amorphous InGaZnO₄ is 21% under measured ones, and DD-PBE0's and HISS's are 8 to 9% over.", "cell": {"atoms": "Ga24 Zn48 O84", "side_Å": 12.56, "film's_density_g/cm³": 5.14}, "site": "cell 1, site 123 (GaZn3), an O that was chosen at random, apart from its cell's others", "that_O_in_the_perfect_film": {"its_metals_(and_how_many_O_each_has)": "Ga at 1.89 Å (5 O), Zn at 1.96 Å (4 O), Zn at 2.01 Å (4 O), Zn at 2.02 Å (4 O)", "Bader_charge_e": -1.3, "electron's_potential_energy_over_the_mean_at_O_eV": 0.22, "atoms_within_3.5_Å_of_it_xyz": "O 0.00 0.00 0.00; Ga 0.41 -1.44 1.16; Zn -1.31 -0.32 -1.43; Zn -0.65 1.17 1.50; Zn 1.82 0.85 0.24; O -1.22 -0.56 2.21; O 2.22 -0.71 1.30; O -0.17 -0.01 -2.90; O 0.85 -2.80 -0.10; O 0.95 2.18 1.86; O -3.03 -0.09 -0.58; O 2.18 1.96 -1.19; Zn 1.08 1.38 -2.75; Zn -2.99 -1.13 1.13; O -2.35 2.09 1.48"}, "cell's_gap_eV": {"r²SCAN": 1.54, "HSE06": 2.8, "DD-PBE0": 4.03, "HISS": 3.71, "HSE06, relaxed": 2.83}, "calculated_static_permittivity_in_the_correction": 10.6, "charges": [{"charge": "+1", "starting_structures": "33, of which 2 shared their charge with a band, or had no bond to hold it", "it_is": "N bonded to an O", "bonds": ["O–N at 1.503 Å"], "its_anions": [{"atom": "O", "its_metals_(and_how_many_O_each_has)": "Ga at 1.94 Å (4 O), Zn at 2.03 Å (4 O), Zn at 2.47 Å (3 O)", "Bader_charge_e": -0.9}, {"atom": "N", "its_metals_(and_how_many_O_each_has)": "Ga at 1.86 Å (3 O), Zn at 1.88 Å (3 O), Zn at 2.05 Å (3 O)", "Bader_charge_e": -0.89}], "from_the_chosen_site_Å": 1.86, "film's_change": {"furthest_move": "Zn by 1.25 Å", "move_over_0.5_Å": "2 Zn and 2 O", "bonds_broken": "1 Ga–O and 2 Zn–O", "bonds_made": "3 Zn–O"}, "atoms_within_3.5_Å_xyz": "O -0.51 -0.12 0.54; N 0.51 0.12 -0.54; Zn 0.87 1.87 0.03; Ga 1.90 -1.10 -0.30; Zn -2.14 -0.87 -0.41; Zn -0.17 -0.04 -2.46; Ga -0.57 -0.06 2.48; O -1.04 2.56 0.05; O -2.02 0.36 -2.00; O 1.58 -2.02 1.28; O -1.26 -2.61 -0.02; Ga -0.18 -2.70 1.42; O -2.12 0.89 2.56; O -0.95 -1.81 2.84", "its_own_atoms'_wavenumbers_cm⁻¹": [836, 703, 585, 463, 353, 281], "formation_energy_eV": {"r²SCAN": 5.25, "HSE06": 5.48, "DD-PBE0": 6.01, "HISS": 5.97, "HSE06, relaxed": 5.48}, "of_which_the_images'_correction_in_r²SCAN_eV": 0.09, "to_add_for_a_free_energy_eV": {"against": "1 bar of N₂ and 0.2 bar of O₂"}}, {"charge": "0", "starting_structures": "8, of which 1 shared their charge with a band, or had no bond to hold it", "its_anions": [{"atom": "N", "its_metals_(and_how_many_O_each_has)": "Ga at 1.88 Å (3 O), Zn at 1.94 Å (3 O), Zn at 2.03 Å (3 O), Zn at 2.06 Å (3 O)", "Bader_charge_e": -1.23, "spin": 0.62}], "atoms_with_at_least_0.1_of_the_hole's_spin": [{"atom": "N", "its_metals_(and_how_many_O_each_has)": "Ga at 1.88 Å (3 O), Zn at 1.94 Å (3 O), Zn at 2.03 Å (3 O), Zn at 2.06 Å (3 O)", "Bader_charge_e": -1.23, "spin": 0.62, "is_the_defect's_own_atom": true}, {"atom": "O", "its_metals_(and_how_many_O_each_has)": "Ga at 1.84 Å (4 O), Zn at 1.91 Å (3 O), Zn at 2.04 Å (4 O)", "Bader_charge_e": -1.27, "spin": 0.1, "from_the_first_Å": 2.55, "is_the_defect's_own_atom": false}], "from_the_chosen_site_Å": 0.14, "film's_change": {"furthest_move": "Ga by 0.23 Å", "bonds_broken": "1 Ga–O"}, "atoms_within_3.5_Å_xyz": "N 0.00 0.00 0.00; Ga 0.68 -1.49 0.93; Zn -1.24 -0.29 -1.46; Zn -0.56 1.20 1.54; Zn 1.80 0.98 0.24; O -1.32 -0.44 2.14; O 2.42 -0.67 1.11; O -0.07 -0.01 -2.94; O 1.10 -2.85 -0.29; O 1.06 2.22 1.84; O -3.01 -0.05 -0.69; O 2.25 1.97 -1.27; Zn -2.91 -1.07 1.05; Zn 1.16 1.41 -2.84; O -2.26 2.16 1.39", "formation_energy_eV": {"r²SCAN": 4.59, "HSE06": 4.74, "DD-PBE0": 4.76, "HISS": 4.8, "HSE06, relaxed": 4.73}}, {"charge": "−1", "starting_structures": "25", "it_is": "a nitride ion", "its_anions": [{"atom": "N", "its_metals_(and_how_many_O_each_has)": "Ga at 1.85 Å (3 O), Zn at 1.91 Å (2 O), Zn at 1.93 Å (2 O), Zn at 1.96 Å (3 O)", "Bader_charge_e": -1.55}], "from_the_chosen_site_Å": 0.05, "film's_change": {"furthest_move": "Zn by 0.46 Å", "bonds_broken": "1 Ga–O and 1 Zn–O"}, "atoms_within_3.5_Å_xyz": "N 0.00 0.00 0.00; Ga 0.51 -1.48 0.99; Zn -1.31 -0.16 -1.38; Zn 1.83 0.60 -0.14; Zn -0.62 1.11 1.49; O 2.34 -0.78 1.16; O -1.48 -0.48 2.29; O -0.29 0.09 -3.00; O 0.91 -2.93 -0.18; O -3.11 -0.06 -0.60; O 0.73 2.37 2.07; O 2.20 1.99 -1.30; Zn 1.02 1.41 -2.83; Zn -3.02 -1.05 1.15", "its_own_atoms'_wavenumbers_cm⁻¹": [730, 570, 535], "highest_filled_Kohn–Sham_level,_where_it's_over_the_valence_edge_and_lies_at_the_defect,_from_the_conduction_edge_eV": {"r²SCAN": -0.6, "HSE06": -1.63, "DD-PBE0": -2.79, "HISS": -2.39, "HSE06, relaxed": -1.66}, "formation_energy_eV": {"r²SCAN": 4.06, "HSE06": 3.78, "DD-PBE0": 3.31, "HISS": 3.54, "HSE06, relaxed": 3.76}, "of_which_the_images'_correction_in_r²SCAN_eV": 0.15, "to_add_for_a_free_energy_eV": {"against": "1 bar of N₂ and 0.2 bar of O₂", "100 °C": -0.05}}], "between_the_charges'_forms_in_r²SCAN_Å": {"+1 and 0": 1.7, "+1 and −1": 1.9, "0 and −1": 0.2}, "levels_from_the_conduction_edge_eV": {"(+1/−1)": {"r²SCAN": -0.59, "HSE06": -0.85, "DD-PBE0": -1.35, "HISS": -1.21, "HSE06, relaxed": -0.86}, "(+1/0)": {"r²SCAN": -0.66, "HSE06": -0.74, "DD-PBE0": -1.26, "HISS": -1.17, "HSE06, relaxed": -0.74}, "(0/−1)": {"r²SCAN": -0.53, "HSE06": -0.95, "DD-PBE0": -1.45, "HISS": -1.26, "HSE06, relaxed": -0.97}}, "those_levels_over_the_valence_edge_eV": {"(+1/−1)": {"r²SCAN": 0.95, "HSE06": 1.95, "DD-PBE0": 2.67, "HISS": 2.5, "HSE06, relaxed": 1.97}, "(+1/0)": {"r²SCAN": 0.89, "HSE06": 2.06, "DD-PBE0": 2.77, "HISS": 2.54, "HSE06, relaxed": 2.08}, "(0/−1)": {"r²SCAN": 1.01, "HSE06": 1.84, "DD-PBE0": 2.58, "HISS": 2.45, "HSE06, relaxed": 1.86}}, "correlation_energy_U,_the_second_electron's_level_less_the_first's_eV": {"r²SCAN": 0.12, "HSE06": -0.22, "DD-PBE0": -0.19, "HISS": -0.1, "HSE06, relaxed": -0.23}, "stablest_of_these_charges_at_the_conduction_edge,_before_any_hop": {"r²SCAN": "−1", "HSE06": "−1", "DD-PBE0": "−1", "HISS": "−1", "HSE06, relaxed": "−1"}, "those_methods_agree_on_it": true, "formation_energy_of_this_site's_bare_vacancy,_before_any_settling_elsewhere,_by_charge_eV": {"+2": {"r²SCAN": 3.52, "HSE06": 3.9, "DD-PBE0": 4.95, "HISS": 4.86, "HSE06, relaxed": 3.92}, "0": {"r²SCAN": 3.75, "HSE06": 3.58, "DD-PBE0": 3.67, "HISS": 3.96, "HSE06, relaxed": 3.57}}, "energy_of_filling_it_from_½N₂,_with_electrons_at_the_conduction_edge_eV": {"from charge 0 to −1": {"r²SCAN": 0.31, "HSE06": 0.21, "DD-PBE0": -0.36, "HISS": -0.42, "HSE06, relaxed": 0.19}, "from charge +2 to −1": {"r²SCAN": 0.54, "HSE06": -0.11, "DD-PBE0": -1.64, "HISS": -1.32, "HSE06, relaxed": -0.16}}, "note_on_the_runs": "A run of rough relaxations has up to four, with the time of all and the steps of the longest.", "run_times": ["rough r²SCAN relaxations of a search, in our DFT code, 33 runs (156 atoms): 84 to 1,972 s each on 4 vCPUs (AMD EPYC, Intel Xeon).", "relaxations with a learned potential, and not DFT, 2 runs (156 atoms): 5 to 10 s each on one shared H100.", "r²SCAN relaxation and single point, in our DFT code, 5 runs (156 atoms): 172 to 237 s each on 8 vCPUs (AMD EPYC, Intel Xeon).", "single points in HSE06, DD-PBE0, HISS, with the search for lower states, in our DFT code, 3 runs (156 atoms): 38 to 88 s each on one H100.", "HSE06 relaxation and single point, in our DFT code, 3 runs (156 atoms): 22 to 41 s each on one H100.", "r²SCAN force constants by finite differences, in our DFT code, 3 runs (156 atoms): 235 to 1,346 s each on 8 vCPUs (AMD EPYC, Intel Xeon).", "the molecule N₂ in each method, with its modes, in our DFT code (2 atoms): 148 s on 8 vCPUs (AMD EPYC).", "the molecule O₂ in each method, in our DFT code (2 atoms): 43 s on one H200.", "rough r²SCAN relaxations of a search, in our DFT code (156 atoms): 7 s on one H200.", "r²SCAN relaxation and single point, in our DFT code (156 atoms): 11 s on one H200.", "single points in HSE06, DD-PBE0, HISS, with the search for lower states, in our DFT code (156 atoms): 33 s on one H200.", "HSE06 relaxation and single point, in our DFT code (156 atoms): 18 s on one H200.", "single points in r²SCAN, HSE06, DD-PBE0, HISS, with the search for lower states, in our DFT code (156 atoms): 92 s on one H200.", "single points in HSE06, with the search for lower states, in our DFT code (156 atoms): 30 s on one H200."]}